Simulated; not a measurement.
{"formula": "Mg5CoO6", "space_group": "C2/m", "property": "surface energy and band edges", "of": {"face": "(1 3 1)", "termination": "Mg5CoO6, with Mg5CoO6 at 2.11 Å beneath it as cut"}, "method": {"name": "r²SCAN+U (U = 2.3 eV on Co) on a slab, with HSE06 for the band edges that are marked so", "program": "dft", "known_error": "Magnets with a gap are untested, and on ten faces of other crystals ionisation energies were on average 0.8 eV too low in r²SCAN and 0.4 eV off in HSE06, and up to 1.7 and 1.1 too low. No slab in those tests had a U."}, "notes": ["The slab was started in the crystal's magnetic order, and no other was tried at the face.", "The moments are sizes, for each element's outermost atoms, however deep those lie. Each is within a sphere whose radius is about 0.4 of its atom's shortest bond, so a change in that bond at the face changes the value by that alone.", "The cut breaks 18.8 Mg–O (2.09 to 2.11 Å) and 3.8 Co–O (2.13 Å) bonds per nm², for the two new faces together.", "In the slab's middle, the orbitals that have a U started from the crystal's own filling. Near its faces they went on from a thinner slab's, which had started from that too. The free atoms were slightly shaken. The outer ions' other fillings weren't searched, and one may lie lower.", "The slab is bare and stoichiometric. A learned potential (PET-OMat) chose its cut and starting positions, from which r²SCAN+U relaxed it, with its middle held. A reconstruction may have been missed.", "The remaining notes are on the crystal's structure and ground state.", "In our tests on oxides, the gap in r²SCAN with a U missed measured ones by 0.5 eV on average, and was about as often too wide as too narrow.", "r²SCAN+U can choose the wrong magnetic order, or give one to a crystal that really has none."], "caution": "Some of these results are doubtful; see the notes after them.", "structure": {"cell": {"a": 5.159, "b": 8.944, "c": 5.165, "beta": 109.53}, "sites": [["Mg", "2a", 0, 0, 0], ["Mg", "4g", 0, 0.3346, 0], ["Mg", "4h", 0, 0.1674, 0.5], ["Co", "2d", 0, 0.5, 0.5], ["O", "4i", 0.2467, 0, 0.7537], ["O", "8j", 0.2473, 0.1688, 0.2478]], "relaxed_in": "r²SCAN+U (U = 2.3 eV on Co)", "starting_structure": "a calculated one from the Alexandria database", "slab": {"atoms": 192, "thickness_A": 16.9, "surface_cell": {"a": 8.94, "b": 12.29, "gamma": 75.9}}}, "values": {"surface_energy_J_per_m2": 1.07, "ionisation_energy_eV": 4.7, "electron_affinity_eV": 1.26, "ionisation_energy_hse06_eV": 5.12, "electron_affinity_hse06_eV": 0.57, "gap_at_face_eV": 3.44, "tensile_surface_stress_averaged_over_directions_N_per_m": 3.6, "outer_atoms_move_out_from_slab_middle_A": {"O": 0.02, "Mg": -0.03, "Co": 0.0}, "moment_within_spheres_of_topmost_atoms_μB": {"Co": 2.59}, "their_moment_within_spheres_in_the_crystal_μB": {"Co": 2.61}}, "ground_state": {"method": "r²SCAN+U", "program": "dft", "energy_above_hull_meV_per_atom": 2, "magnetic_order": "antiferromagnetic"}, "notes_on_the_results": {"notes": ["In HSE06 the crystal and the slab may have their open shells in different states, so its band edges are less sure."]}, "run_times": {"this_property": ["The learned potential PET-OMat, first guess at the structure, which DFT may not use (24 atoms): 9 s on 4 vCPUs (AMD EPYC).", "The learned potential PET-OMat, screening and relaxations of candidate slabs, 5 runs: from 8 s (at most 96 atoms) to 3.4 min (at most 200 atoms, 10 faces) on 16 vCPUs, summing to 7.2 min.", "r²SCAN+U relaxation in a fixed cell, 9 runs (spin-polarised): from 45 s (24 atoms, 72 k-points, 5 steps) to 24 min (144 atoms, 8 k-points, cell with vacuum, 6 steps) on 16 vCPUs (Intel Xeon), summing to 74 min.", "r²SCAN+U single point, 12 runs (spin-polarised): from 15 s (24 atoms, 72 k-points) to 7.3 min (192 atoms, 6 k-points, cell with vacuum) on 16 vCPUs, summing to 33 min.", "r²SCAN+U single point with band energies, 3 runs (spin-polarised, cell with vacuum): from 14 min (144 atoms, 8 k-points, bands at 22 k-points) to 31 min (192 atoms, 6 k-points, bands at 17 k-points) on 16 vCPUs (Intel Xeon), summing to 65 min.", "r²SCAN+U single point with band energies, 2 runs (24 atoms, bands at 1 k-point, spin-polarised): 13 s (30 k-points) and 13 s (32 k-points) on 4 vCPUs (Intel Xeon).", "HSE06 single point with band energies (24 atoms, 30 k-points, bands at 3 k-points, spin-polarised): 66 s on 16 vCPUs (Intel Xeon).", "HSE06 single point, 2 runs (spin-polarised, cell with vacuum): 3.1 h (120 atoms, 2 k-points) and 3.2 h (96 atoms, 3 k-points) on 32 vCPUs (Intel Xeon).", "HSE06 single point, out of memory (120 atoms, 4 k-points, spin-polarised, cell with vacuum): 41 s on 16 vCPUs (AMD EPYC).", "Together these used 248 vCPU-hours.", "These runs were for 3 cuts of its faces together."]}}